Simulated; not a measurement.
{"material": "amorphous SiO₂/largely crystalline HfO₂ with an oxide layer of 75% Nd and 25% Sr", "family": "dipole layers between amorphous silica and largely crystalline hafnia", "design": {"dopant": "Nd", "codopant": "Sr", "share": 25}, "added_cations_1e14_per_cm2": {"Nd": 5.44, "Sr": 1.81}, "method": "Learned potentials made this structure. NEP89 quenched the two films, and PET-MAD relaxed them, and then, with every mass set to 25 u, melted the middle of the stack at 5000 K, held it at 3200 K for 4.5 ps, cooled it to 1400 K in 9 ps and then to 100 K, and relaxed it. r²SCAN in our DFT code at 500 eV (PAW, Γ point, dipole correction) then relaxed it for up to 12 steps, towards 0.12 eV/Å. Atoms tagged 0 stayed where the potentials put them, and those tagged 2 moved as one body. The undoped stacks' and crystalline oxides' values were calculated beforehand in our DFT code, with the same PAW files. A threshold shift is the vacuum step of a blank, which is the same stack with a layer of HfO₂, less this stack's. The learned potential is poor for open 4f shells, so it melted La in place of Nd, and only the DFT relaxation tells the two apart. There Nd is trivalent, with its 4f electrons held in the core, so their levels are left out of the gap.", "check_against_measurements": "This method missed its check: for six elements, differences between mean shifts were 0.32 V off, where 0.25 was allowed and predicting no change gives 0.44. That supports a large change's direction, and not its size. The other quantities are unchecked. No measured shift was compared for Nd. Measured with Sr alone, in other stacks: the most negative of five caps of unknown dose (Kirsch et al., Applied Physics Letters, 2008), whose shifts were 0.25 to 0.6 V in size (Sivasubramani et al., VLSI Symposium 2007).", "limits": "There is no silicon channel, gate metal or fixed charge, and the layer was put at the interface by hand. The potentials have no explicit long-range electrostatics. PET-MAD's energies favour large dipoles more than r²SCAN's do, so it probably exaggerates differences between layers. The slab's free faces can set its gap. The melt's height is fixed by an assumed volume for each oxide, which the added thickness mostly repeats.", "note": "This is one small glass. Its step scatters from glass to glass by 0.6 to 1.2 V, depending on the layer, so only the mean of many is a prediction. A state's shares are as our DFT code divides it among the atoms, and another division would give other shares.", "caution": "Some of these results are doubtful; see the notes after them.", "zero_of_the_shifts": "The blank only adds HfO₂ to HfO₂, which should shift nothing, yet its vacuum step lies 0.26 ± 0.05 V from that of the stack with no layer, for an unknown cause. So the zero of these shifts is unsure by about that much, and those from the blank were mostly more negative than the measured ones.", "threshold_shift_of_all_cells_V": {"mean": -0.916, "standard_error": 0.079, "cells": 127, "mean_from_the_stack_with_no_layer": -0.652}, "r2SCAN": {"vacuum_step_hafnia_less_silica_eV": -1.017, "slab_gap_eV": 3.709, "highest_filled_state_shares": {"O": 0.95, "Si": 0.01, "Hf": 0.02, "Nd": 0.02, "Sr": 0.0}, "lowest_empty_state_shares": {"O": 0.39, "Si": 0.0, "Hf": 0.61, "Nd": 0.0, "Sr": 0.0}, "threshold_shift_V": 0.051, "largest_force_left_eV_per_angstrom": 0.404, "dopants": {"Nd": {"effective_coordination_number": 5.49, "oxygen_bond_angstrom": 2.383, "share_of_its_oxygens_on_Si": 0.41, "share_of_its_oxygens_on_Hf": 0.63}, "Sr": {"effective_coordination_number": 4.47, "oxygen_bond_angstrom": 2.475, "share_of_its_oxygens_on_Si": 1.0, "share_of_its_oxygens_on_Hf": 0.12}}, "Si_O_Si_bridges": 39, "oxygens_on_one_Si": 18, "O_O_bonds": 0}, "HSE06_on_that_structure": {"vacuum_step_hafnia_less_silica_eV": -1.161, "slab_gap_eV": 4.697}, "structure_from_the_learned_potentials": {"cell_angstrom": [10.5, 10.5, 29.0], "elements": "O Si Si Si O O O Si O O O O O O O Si O O Si Si O O Si O O Si O O Si O Si O Si O Si O O O Si O O O O O Si Si O O O Si O O O O Si O O Si O O O O O Si O Si O Si Si Si O O O O Hf O O O Hf Hf O Hf O Hf Hf O O Hf O O O O Hf O O O O Hf Hf O O O Hf O O Hf O O O O Hf O Hf Hf O O Hf Hf Hf O O O O O O O O O Hf O O Hf Hf Hf Hf O O O O Hf O O O O O O O O Nd Nd Sr Nd Nd Nd Nd O O O Sr O O O O", "tags": "0001010110010101001110110111000101111000000100001001010101111010110001011212121111122222121211121222222211212221121212112122121111212212112221111111111111111111111", "positions_angstrom": [[7.743, 0.365, 5.433], [9.655, 6.299, 8.052], [7.18, 1.645, 6.308], [9.946, 5.89, 16.643], [1.966, 5.513, 5.635], [2.532, 3.885, 9.513], [10.245, 7.582, 7.267], [2.3, 9.073, 10.165], [1.773, 0.04, 10.757], [6.762, 8.245, 5.239], [7.498, 1.3, 7.886], [10.154, 1.701, 10.688], [8.402, 5.485, 7.402], [5.208, 10.389, 11.868], [0.429, 5.288, 7.974], [0.049, 2.517, 12.119], [3.124, 0.401, 6.66], [3.268, 7.054, 7.398], [10.116, 8.119, 10.458], [2.008, 4.435, 10.964], [10.156, 4.715, 15.587], [9.973, 4.476, 5.682], [4.858, 5.159, 10.713], [4.981, 5.838, 14.242], [5.882, 6.712, 7.226], [6.008, 6.514, 13.124], [8.838, 5.63, 17.883], [7.161, 10.153, 10.014], [1.796, 0.036, 7.53], [5.55, 1.588, 6.109], [4.544, 6.226, 7.984], [1.234, 7.906, 10.401], [3.195, 3.532, 8.076], [9.349, 6.946, 9.516], [3.744, 2.739, 15.493], [4.669, 3.948, 16.144], [2.878, 5.925, 16.597], [1.057, 1.199, 8.424], [6.973, 10.341, 8.435], [4.412, 6.795, 5.1], [4.245, 4.676, 7.602], [9.366, 8.758, 5.248], [4.045, 2.17, 8.185], [5.403, 3.772, 10.188], [7.913, 9.271, 5.828], [8.308, 4.665, 6.004], [7.144, 5.593, 5.201], [2.264, 9.379, 8.575], [0.823, 5.43, 11.15], [2.872, 6.86, 5.82], [5.365, 10.351, 8.077], [4.674, 6.319, 9.579], [7.734, 9.245, 7.477], [3.692, 8.643, 10.834], [6.051, 6.814, 5.614], [3.468, 4.951, 11.596], [7.751, 3.126, 5.978], [6.83, 0.194, 11.574], [0.045, 1.678, 13.466], [3.208, 9.425, 13.326], [1.61, 3.051, 11.799], [1.903, 3.441, 7.064], [9.751, 7.355, 15.956], [0.908, 4.65, 6.541], [5.996, 5.693, 11.741], [4.337, 9.074, 12.279], [0.64, 10.018, 6.559], [0.274, 8.526, 6.067], [4.538, 0.976, 7.227], [0.455, 0.542, 9.888], [1.712, 7.989, 5.43], [7.665, 9.947, 12.706], [8.871, 4.124, 19.941], [2.284, 5.8, 22.079], [10.247, 2.475, 19.68], [10.258, 2.305, 21.873], [3.119, 5.509, 19.124], [2.285, 9.3, 22.082], [4.889, 2.138, 19.761], [4.904, 5.953, 19.776], [8.022, 0.309, 16.051], [10.119, 5.813, 19.766], [6.059, 5.612, 18.109], [3.751, 9.299, 23.479], [6.415, 0.556, 22.378], [7.53, 2.307, 22.08], [5.003, 5.805, 21.895], [6.415, 7.554, 22.378], [0.693, 5.898, 17.87], [5.046, 0.553, 23.852], [3.897, 7.853, 19.225], [7.861, 4.056, 23.896], [10.298, 9.167, 19.764], [5.938, 4.065, 20.16], [0.969, 4.092, 20.123], [7.528, 9.306, 22.083], [6.272, 0.592, 20.285], [3.751, 2.299, 23.48], [9.008, 2.304, 23.46], [10.3, 7.554, 23.827], [7.86, 0.557, 23.895], [10.256, 5.803, 21.872], [3.75, 5.799, 23.477], [5.002, 9.305, 21.896], [3.746, 0.401, 19.615], [6.113, 5.384, 16.03], [2.603, 7.549, 23.896], [1.707, 6.36, 13.982], [2.603, 4.049, 23.895], [5.046, 7.551, 23.853], [1.171, 0.549, 22.36], [9.056, 7.484, 19.868], [2.326, 7.411, 18.07], [1.171, 4.049, 22.358], [6.172, 2.273, 18.22], [2.602, 0.549, 23.9], [7.456, 3.904, 18.444], [9.008, 5.803, 23.46], [2.182, 4.165, 17.897], [3.404, 2.827, 18.64], [10.301, 4.051, 23.828], [1.024, 8.987, 18.262], [10.298, 0.554, 23.828], [5.046, 4.053, 23.854], [8.714, 9.88, 18.766], [5.004, 2.306, 21.897], [3.724, 3.228, 13.939], [3.855, 1.256, 15.989], [5.047, 9.424, 19.789], [6.177, 7.56, 20.239], [2.286, 2.298, 22.082], [3.032, 5.196, 14.754], [1.17, 7.55, 22.358], [9.007, 9.304, 23.46], [7.41, 0.615, 17.868], [7.53, 5.805, 22.081], [1.066, 7.388, 20.226], [6.036, 9.611, 18.065], [7.861, 7.554, 23.894], [6.415, 4.055, 22.378], [10.256, 9.304, 21.873], [0.777, 0.288, 15.885], [0.769, 2.629, 17.934], [0.593, 0.62, 20.131], [2.247, 3.463, 15.9], [5.441, 8.016, 12.865], [2.86, 8.674, 16.612], [6.808, 1.781, 11.585], [2.305, 0.518, 17.618], [7.545, 7.758, 18.133], [7.811, 3.377, 10.344], [7.924, 8.796, 14.572], [10.028, 5.817, 13.055], [9.972, 2.093, 15.659], [1.62, 8.892, 14.798], [9.448, 3.704, 12.166], [6.699, 7.323, 16.054], [10.01, 9.684, 9.79], [4.235, 2.192, 11.802], [8.724, 2.19, 18.303], [9.649, 7.902, 11.976], [7.463, 4.053, 16.396], [7.508, 6.483, 13.687]]}, "structure_after_r2SCAN": {"cell_angstrom": [10.5, 10.5, 29.0], "elements": "O Si Si Si O O O Si O O O O O O O Si O O Si Si O O Si O O Si O O Si O Si O Si O Si O O O Si O O O O O Si Si O O O Si O O O O Si O O Si O O O O O Si O Si O Si Si Si O O O O Hf O O O Hf Hf O Hf O Hf Hf O O Hf O O O O Hf O O O O Hf Hf O O O Hf O O Hf O O O O Hf O Hf Hf O O Hf Hf Hf O O O O O O O O O Hf O O Hf Hf Hf Hf O O O O Hf O O O O O O O O Nd Nd Sr Nd Nd Nd Nd O O O Sr O O O O", "tags": "0001010110010101001110110111000101111000000100001001010101111010110001011212121111122222121211121222222211212221121212112122121111212212112221111111111111111111111", "positions_angstrom": [[7.743, 0.365, 5.433], [9.655, 6.299, 8.052], [7.18, 1.645, 6.308], [10.697, 5.778, 16.233], [1.966, 5.513, 5.635], [2.569, 3.845, 9.525], [10.245, 7.582, 7.267], [2.373, 9.123, 10.168], [1.865, 0.109, 10.735], [6.762, 8.245, 5.239], [7.498, 1.3, 7.886], [10.257, 1.806, 10.614], [8.402, 5.485, 7.402], [5.328, 10.42, 11.859], [0.429, 5.288, 7.974], [0.164, 2.532, 12.065], [3.124, 0.401, 6.66], [3.268, 7.054, 7.398], [10.179, 8.145, 10.502], [2.108, 4.485, 10.948], [10.84, 4.535, 15.244], [9.973, 4.476, 5.682], [4.96, 5.102, 10.593], [5.379, 6.091, 13.926], [5.882, 6.712, 7.226], [6.408, 6.503, 12.727], [9.549, 5.647, 17.426], [7.203, 10.103, 9.987], [1.796, 0.036, 7.53], [5.55, 1.588, 6.109], [4.544, 6.226, 7.984], [1.304, 7.978, 10.505], [3.195, 3.532, 8.076], [9.416, 6.98, 9.532], [4.563, 2.915, 15.096], [5.34, 4.195, 15.788], [3.368, 6.226, 16.058], [1.057, 1.199, 8.424], [6.973, 10.341, 8.435], [4.412, 6.795, 5.1], [4.245, 4.676, 7.602], [9.366, 8.758, 5.248], [4.045, 2.17, 8.185], [5.389, 3.727, 9.969], [7.913, 9.271, 5.828], [8.308, 4.665, 6.004], [7.144, 5.593, 5.201], [2.264, 9.379, 8.575], [0.892, 5.457, 10.989], [2.872, 6.86, 5.82], [5.365, 10.351, 8.077], [4.71, 6.341, 9.567], [7.734, 9.245, 7.477], [3.829, 8.734, 10.697], [6.051, 6.814, 5.614], [3.596, 5.003, 11.539], [7.751, 3.126, 5.978], [6.915, 0.278, 11.485], [0.224, 1.52, 13.262], [3.697, 8.888, 13.355], [1.723, 3.152, 11.86], [1.903, 3.441, 7.064], [10.517, 7.177, 15.405], [0.908, 4.65, 6.541], [6.293, 5.486, 11.478], [4.652, 8.956, 12.105], [0.64, 10.018, 6.559], [0.274, 8.526, 6.067], [4.538, 0.976, 7.227], [0.504, 0.57, 9.894], [1.712, 7.989, 5.43], [7.862, 10.165, 12.582], [9.649, 4.065, 19.404], [3.154, 5.772, 21.543], [11.029, 2.411, 19.153], [11.127, 2.277, 21.337], [3.98, 5.481, 18.552], [3.155, 9.272, 21.546], [5.701, 2.127, 19.25], [5.75, 5.956, 19.267], [8.868, 0.193, 15.654], [10.837, 5.743, 19.283], [6.87, 5.712, 17.598], [4.621, 9.271, 22.944], [7.285, 0.528, 21.842], [8.4, 2.279, 21.544], [5.873, 5.777, 21.36], [7.285, 7.526, 21.842], [1.41, 5.752, 17.458], [5.916, 0.525, 23.316], [4.64, 7.769, 19.089], [8.731, 4.028, 23.36], [11.087, 9.122, 19.193], [6.767, 4.044, 19.618], [1.772, 4.042, 19.59], [8.398, 9.278, 21.547], [7.108, 0.568, 19.736], [4.621, 2.271, 22.944], [9.878, 2.276, 22.924], [11.17, 7.527, 23.291], [8.729, 0.529, 23.359], [11.126, 5.776, 21.337], [4.62, 5.771, 22.942], [5.872, 9.277, 21.361], [4.557, 0.394, 19.133], [6.866, 5.565, 15.452], [3.473, 7.521, 23.36], [2.073, 6.272, 13.604], [3.473, 4.021, 23.36], [5.916, 7.523, 23.317], [2.041, 0.522, 21.825], [9.877, 7.45, 19.435], [3.101, 7.379, 17.828], [2.041, 4.021, 21.822], [6.934, 2.252, 17.676], [3.472, 0.521, 23.365], [8.182, 3.908, 17.869], [9.878, 5.775, 22.924], [2.927, 4.133, 17.483], [4.168, 2.795, 18.208], [11.171, 4.023, 23.293], [1.455, 8.616, 17.51], [11.168, 0.526, 23.292], [5.916, 4.025, 23.318], [9.446, 9.854, 18.351], [5.874, 2.278, 21.361], [4.464, 3.348, 13.539], [4.746, 1.436, 15.589], [5.807, 9.389, 19.263], [7.053, 7.55, 19.702], [3.155, 2.27, 21.546], [3.529, 5.262, 14.307], [2.04, 7.522, 21.822], [9.876, 9.276, 22.924], [8.14, 0.56, 17.431], [8.4, 5.777, 21.545], [1.924, 7.394, 19.7], [6.811, 9.539, 17.563], [8.731, 7.526, 23.359], [7.285, 4.027, 21.843], [11.126, 9.276, 21.337], [1.633, 0.188, 15.522], [1.575, 2.528, 17.461], [1.425, 0.55, 19.56], [2.996, 3.514, 15.503], [5.973, 7.961, 12.194], [3.8, 8.87, 16.684], [6.82, 1.847, 11.369], [3.248, 0.611, 17.101], [8.339, 7.754, 17.717], [7.859, 3.578, 10.445], [8.653, 8.858, 14.099], [10.371, 5.773, 13.021], [10.695, 1.906, 15.444], [2.22, 8.532, 14.984], [9.593, 3.723, 12.224], [7.498, 7.487, 15.618], [10.059, 9.71, 9.858], [4.281, 2.109, 11.48], [9.493, 2.16, 17.754], [9.708, 7.929, 12.035], [8.134, 4.144, 15.86], [7.841, 6.225, 13.416]]}, "notes_on_the_results": {"known_limit": "Where our DFT code holds a lanthanide's 4f shell in the core, it uses pslibrary's PAW files with an added f projector. That projector was set by agreement with VASP, so a repeat in VASP isn't wholly independent. "}, "run_times": ["melt and quench of 2 cells with the learned potential PET-MAD, 64 runs (163 atoms): 2,033 to 6,012 s each on 4 vCPUs (AMD EPYC, Intel Xeon).", "r²SCAN relaxation in our DFT code, 127 runs (163 atoms): 137 to 803 s each on 16 vCPUs (AMD EPYC, Intel Xeon).", "HSE06 single point in our DFT code, 4 runs (163 atoms): 498 to 912 s each on 16 vCPUs (AMD EPYC, Intel Xeon)."]}